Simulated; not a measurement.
{"formula": "Mg2SnSiP4", "space_group": "I-4", "property": "Mössbauer parameters", "of": {"nucleus": "119Sn"}, "method": {"name": "r²SCAN", "program": "dft", "known_error": "In our tests its isomer shifts missed 27 measured ones by 0.12 mm/s on average, and its splittings were typically a quarter off, and too large for tin(II)."}, "notes": ["The parameters are for atoms at rest. The splitting has the sign of eQVzz, for the excited nucleus's tabulated quadrupole moment Q of −132 mb (Stone, IAEA, INDC(NDS)-0833, 2021).", "The isomer shift is against CaSnO₃ or SnO₂, from the density at the nucleus by a straight line that is fitted to measured shifts. How well it ranks similar crystals hasn't been tested.", "Spin–orbit coupling is left out, which can move the gradients at and beside Sn. In our tests it moved some heavy elements' by next to nothing, and Bi's in Bi₂Se₃ by over half.", "The remaining notes are on the crystal's structure and ground state.", "The gap in r²SCAN is typically 20 to 30% too narrow, by our tests."], "values": {"sites": {"Sn": {"isomer_shift_mm_per_s": 1.6, "quadrupole_splitting_mm_per_s": 0.04, "Vzz_1e21_V_per_m2": -0.52, "asymmetry": 0, "Vzz_axis": "along c"}}}, "structure": {"cell": {"a": 5.801, "c": 10.884}, "sites": [["Mg", "2a", 0, 0, 0], ["Mg", "2c", 0, 0.5, 0.25], ["Sn", "2b", 0, 0, 0.5], ["Si", "2d", 0, 0.5, 0.75], ["P", "8g", 0.2286, 0.2731, 0.866]], "relaxed_in": "r²SCAN", "starting_structure": "a calculated one from the Open Quantum Materials Database"}, "ground_state": {"method": "r²SCAN", "program": "dft", "energy_above_hull_meV_per_atom": 4, "magnetic_order": "none"}, "notes_on_the_results": {"notes": ["By Löwdin's projections, Sn's valence shell holds 1.25 s and 2.24 p electrons, of which the p orbital along the axis of Vzz holds 0.75 electrons, and the two across it 0.75 each on average. These counts move charge from anions to cations, so they compare only between sites with like neighbours, and to about 0.03 electron. So small an imbalance says little about the gradient. In a few test crystals an s electron was worth about +3.6 mm/s of shift, and a p electron −0.4."]}, "run_times": {"this_property": ["r²SCAN single point with electric field gradients (8 atoms, 200 k-points): 13 s on 4 vCPUs (AMD EPYC).", "r²SCAN single point (8 atoms, 200 k-points): 24 s on 4 vCPUs (Intel Xeon).", "Together these used 2.5 vCPU-minutes."]}}